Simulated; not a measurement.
{"formula": "Mg2Ni2In3", "space_group": "C2/m", "property": "Bader charges", "method": {"name": "r²SCAN, with Bader's analysis of the density", "program": "our DFT code", "known_error": "In our tests on over 100 crystals, our DFT code's and VASP's mean charges of an element differed by 0.01 e in the median, and by about 0.3 e at most, in perchlorates, where our DFT code's match a calculation with all the electrons."}, "notes": ["Sites are numbered by element in the order of the structure's list, and are given only where an element's atoms differ by 0.05 e or more.", "A Bader charge is not an oxidation state: in a salt it's usually smaller, and in an alloy it also counts how the atoms share the space.", "Our own script averages the atoms' charges, and gives any maximum of the density on a bond between two like atoms of a non-metal or metalloid to those atoms.", "Electrons between the atoms, as in an electride, count as an atom's unless the density has a maximum there."], "values": {"mean_charges_e": {"Mg": 1.53, "Ni": -1.17, "In": -0.24}, "charges_of_unlike_sites_e": {"In1": -0.28, "In2": -0.22}, "mean_basin_volumes_Å3": {"Mg": 7.3, "Ni": 21.6, "In": 24.3}}, "structure": {"cell": {"a": 9.693, "b": 4.185, "c": 6.939, "beta": 111.79}, "sites": [["Mg", "4i", 0.3415, 0, 0.1858], ["Ni", "4i", 0.3721, 0, 0.8072], ["In", "2a", 0, 0, 0], ["In", "4i", 0.1362, 0, 0.4593]], "relaxed_in": "r²SCAN", "starting_structure": "a calculated one from the Alexandria database"}, "ground_state": {"method": "r²SCAN", "program": "our DFT code", "energy_above_hull_meV_per_atom": 29, "magnetic_order": "none"}, "run_times": {"this_property": ["Our DFT code, r²SCAN single point with Bader charges (7 atoms, 720 k-points): 11 s on 16 vCPUs (AMD EPYC)."]}}